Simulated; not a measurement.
{"formula": "Ca2PbVCl8", "space_group": "P2/m", "property": "band gap", "method": {"name": "HSE06, without phonons or spin–orbit coupling, but for the values that name the coupling", "program": "dft", "known_error": "In our tests on 44 magnetic insulators of 3d metals, HSE06 missed the measured gap, mostly an edge of absorption, by 0.7 eV on average, and was usually too wide."}, "notes": ["Whether the gap is direct is judged in the zone of the magnetic cell, which is twice as large as the crystal's primitive cell and folds its bands.", "Excitations within a partly filled d shell can absorb light far below this gap.", "That is with the moments along c, and is only an estimate, since a magnet's band edges may be other states in the two methods.", "The remaining notes are on the crystal's structure and ground state.", "r²SCAN+U+rVV10 can choose the wrong magnetic order, or give one to a crystal that really has none."], "caution": "The crystal's structure or ground state is in some doubt; see the notes after the results.", "values": {"band_gap_eV": 3.7, "gap_type": "direct", "least_direct_gap_eV": 3.7, "band_gap_with_spin_orbit_eV": 3.13, "sizes_of_the_largest_moments_within_atomic_spheres_μB": {"V": 2.53}}, "structure": {"cell": {"a": 6.095, "b": 8.22, "c": 6.373, "beta": 90.1}, "sites": [["Ca", "2i", 0, 0.2618, 0], ["Pb", "1g", 0.5, 0, 0.5], ["V", "1h", 0.5, 0.5, 0.5], ["Cl", "2m", 0.235, 0, 0.8647], ["Cl", "2n", 0.2544, 0.5, 0.8243], ["Cl", "4o", 0.264, 0.28, 0.3459]], "relaxed_in": "r²SCAN+U+rVV10 (U = 1 eV on V)", "starting_structure": "a calculated one from the Alexandria database"}, "ground_state": {"method": "r²SCAN+U+rVV10", "program": "dft", "energy_above_hull_meV_per_atom": 49, "band_gap_eV": 2.92, "band_gap_with_spin_orbit_eV": 2.35, "magnetic_order": "antiferromagnetic", "kind_of_order_is_decided_in_this_method": false}, "notes_on_the_results": {"notes": ["The gap with spin–orbit coupling is HSE06's, less the 0.57 eV that the coupling takes from the gap in r²SCAN+U+rVV10 on this structure.", "The remaining notes are on the crystal's structure and ground state.", "The magnetic order is undecided, since the lowest states are too close to rank with confidence.", "The gap depends on the order: in r²SCAN+U+rVV10 and on the same k-points, another state, with a net moment of 3.0 μB per formula unit, has a gap that is 0.15 eV narrower."]}, "run_times": {"this_property": ["HSE06 single point with band energies (24 atoms, 12 k-points, bands at 3 k-points, spin-polarised): 36 s on 16 vCPUs (Intel Xeon)."]}}